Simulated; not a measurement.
{"formula": "TaNb2Al2", "space_group": "P4/mbm", "property": "optical response and colour of a metal", "method": {"name": "r²SCAN", "program": "dft", "known_error": "In our tests on 21 metals, its reflectance near 633 nm missed the measured one by 4 percentage points in the median, but by 19 to 28 in copper, TiN and AuAl₂, and in an earlier test by 38 in VN."}, "notes": ["The spectrum is that of independent particles, without local fields or spin–orbit coupling. The free electrons' damping isn't calculated, but taken as 0.1 eV. The transitions between bands are smeared by 0.1 eV, and their lifetimes, which would smooth peaks and dips, are left out.", "A reflectance is a flat surface's at normal incidence, and the colour is that of its mirror reflection in daylight. They and ε are means over polarisations. The film is free-standing and has that mean ε, and the sunlight is AM1.5G. The sphere is far smaller than the wavelength, and a value for a range is a mean over photon energy.", "The lowest plasmon is taken as the first energy at which ε₁ rises through zero with an ε₂ under 2, or under 5 if that zero is sharp. The strongest peak of energy loss can lie far higher. Over 8 eV ε₁ often grazes zero, so the plasmon can be many eV wide, and another zero could have counted. Its energy hasn't been tested against measurement."], "values": {"unscreened_plasma_energy_of_free_electrons_eV": 3.57, "least_unscreened_plasma_energy_over_polarisations_eV": 2.61, "polarisation_of_plasmon_and_onset": "along c", "lowest_plasmon_eV": 18.9, "interband_onset_eV": null, "reflectance_percent": {"450 nm": 48, "550 nm": 48, "633 nm": 48, "650 nm": 49}, "permittivity_at_633_nm": {"ε1": 4.6, "ε2": 18}, "interband_ε2": {"0.5 eV": 58, "0.75 eV": 35, "1 eV": 28, "1.25 eV": 24, "1.5 eV": 22, "2 eV": 18, "3 eV": 16, "5 eV": 11}, "colour_CIELAB": {"L*": 75, "a*": 0, "b*": 0, "C*": 0}, "sunlight_absorbed_by_an_opaque_piece_percent": 47, "daylight_through_a_10_nm_film_percent": 25, "width_of_hyperbolic_range_eV": 0.0, "absorption_of_a_small_sphere_in_water_um2_per_um3": {"400 to 700 nm": 13, "700 to 1350 nm": 5.5}, "mean_interband_ε2_from_800_to_2500_nm": 32}, "structure": {"cell": {"a": 6.98, "c": 3.483}, "sites": [["Ta", "2a", 0, 0, 0], ["Nb", "4h", 0.1748, 0.6748, 0.5], ["Al", "4g", 0.3744, 0.8744, 0]], "relaxed_in": "r²SCAN", "starting_structure": "a calculated one from the Open Quantum Materials Database"}, "ground_state": {"method": "r²SCAN", "program": "dft", "energy_above_hull_meV_per_atom": 11, "magnetic_order": "none"}, "notes_on_the_results": {"notes": ["The free electrons' plasma energy is 3.57 eV (2.6 across c and 5.0 along c). The plasmon is given for light polarised along c, where the crystal conducts best. That polarisation's ε₁ first rises through zero at 1.24 eV, but with an ε₂ of 19 that is too damped to count as a plasmon. The lowest zero that is sharp, or has little loss, is the plasmon at 18.90 eV. By axis, the lowest plasmons are: 6.44 eV (a zero at 0.30 eV is too damped) across c and none under 8 eV (a zero at 1.24 eV is too damped) along c.", "Up to 8 eV, the mean ε₂ of the transitions between bands has a local peak of 59 at 0.5 eV. For light polarised along c, the ε₂ of the transitions between bands is already over 1 at 0.3 eV, the lowest energy that is looked at, so no onset is given. A clear window, in which it stays under 1 just above the plasmon, is looked for only where the plasmon lies under 5 eV.", "At 633 nm, depending on the polarisation, it reflects 49% across c and 47% along c, a contrast of 2 points.", "The absorption of a small sphere of it in water has no strong, clear peak between 0.5 and 5 eV, but rises to 47 μm² per μm³ by 5 eV. The sphere's plasmon needs ε₁ near −3.5 and a small ε₂.", "From 6.54 eV to 7.87 eV, ε₁ is negative for one polarisation and positive for another, and that is the widest of several such stretches. But to count as hyperbolic it has to be larger in size than ε₂ in both, and no such range is 0.05 eV wide. Within that stretch it comes nearest at 7.02 eV, where ε is 1.6 + 6.1i across c and −1.9 + 7.2i along c."]}, "run_times": {"this_property": ["r²SCAN single point with independent-particle optics (10 atoms, 350 k-points, 175-point k-mesh for the optics, 127 bands, k·p interpolation between the k-points): 63 s on 4 vCPUs (AMD EPYC)."]}}